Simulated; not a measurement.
{"formula": "SrZnGa2Si", "space_group": "Imm2", "property": "optical response and colour of a metal", "method": {"name": "r²SCAN", "program": "dft", "known_error": "In our tests on 21 metals, its reflectance near 633 nm missed the measured one by 4 percentage points in the median, but by 19 to 28 in copper, TiN and AuAl₂, and in an earlier test by 38 in VN."}, "notes": ["The spectrum is that of independent particles, without local fields or spin–orbit coupling. The free electrons' damping isn't calculated, but taken as 0.1 eV. The transitions between bands are smeared by 0.1 eV, and their lifetimes, which would smooth peaks and dips, are left out.", "A reflectance is a flat surface's at normal incidence, and the colour is that of its mirror reflection in daylight. They and ε are means over polarisations. The film is free-standing and has that mean ε, and the sunlight is AM1.5G. The sphere is far smaller than the wavelength, and a value for a range is a mean over photon energy.", "The lowest plasmon is taken as the first energy at which ε₁ rises through zero with an ε₂ under 2, or under 5 if that zero is sharp. The strongest peak of energy loss can lie far higher. Over 8 eV ε₁ often grazes zero, so the plasmon can be many eV wide, and another zero could have counted. Its energy hasn't been tested against measurement."], "values": {"unscreened_plasma_energy_of_free_electrons_eV": 4.3, "least_unscreened_plasma_energy_over_polarisations_eV": 3.06, "polarisation_of_plasmon_and_onset": "along b", "lowest_plasmon_eV": 13.22, "interband_onset_eV": null, "reflectance_percent": {"450 nm": 59, "550 nm": 55, "633 nm": 53, "650 nm": 53}, "permittivity_at_633_nm": {"ε1": 8.2, "ε2": 24}, "interband_ε2": {"0.5 eV": 54, "0.75 eV": 18, "1 eV": 13, "1.25 eV": 12, "1.5 eV": 16, "2 eV": 24, "3 eV": 22, "5 eV": 6.3}, "colour_CIELAB": {"L*": 79, "a*": -1, "b*": -4, "C*": 4}, "sunlight_absorbed_by_an_opaque_piece_percent": 43, "daylight_through_a_10_nm_film_percent": 17, "width_of_hyperbolic_range_eV": 0.45, "absorption_of_a_small_sphere_in_water_um2_per_um3": {"400 to 700 nm": 9.9, "700 to 1350 nm": 5.4}, "mean_interband_ε2_from_800_to_2500_nm": 18}, "structure": {"cell": {"a": 4.35, "b": 4.433, "c": 10.374}, "sites": [["Sr", "2a", 0, 0, 0], ["Zn", "2b", 0, 0.5, 0.2496], ["Ga", "2a", 0, 0, 0.3808], ["Ga", "2b", 0, 0.5, 0.7476], ["Si", "2a", 0, 0, 0.6179]], "relaxed_in": "r²SCAN", "starting_structure": "a calculated one from the Alexandria database"}, "ground_state": {"method": "r²SCAN", "program": "dft", "energy_above_hull_meV_per_atom": 29, "magnetic_order": "none"}, "notes_on_the_results": {"notes": ["The free electrons' plasma energy is 4.30 eV (4.2 along a, 5.3 along b and 3.1 along c). The plasmon is given for light polarised along b, where the crystal conducts best. That polarisation's ε₁ first rises through zero at 1.52 eV, but with an ε₂ of 13 that is too damped to count as a plasmon. The lowest zero that is sharp, or has little loss, is the plasmon at 13.22 eV.", "Up to 8 eV, the mean ε₂ of the transitions between bands has a local peak of 27 at 2.4 eV. For light polarised along b, the ε₂ of the transitions between bands is already over 1 at 0.3 eV, the lowest energy that is looked at, so no onset is given. A clear window, in which it stays under 1 just above the plasmon, is looked for only where the plasmon lies under 5 eV.", "At 633 nm, depending on the polarisation, it reflects 49% along a, 51% along b and 58% along c, a contrast of 8 points by the unrounded values.", "The absorption of a small sphere of it in water has no strong, clear peak between 0.5 and 5 eV, but rises to 71 μm² per μm³ by 5 eV. The sphere's plasmon needs ε₁ near −3.5 and a small ε₂.", "From 0.82 eV to 1.27 eV the crystal is hyperbolic: ε₁ is negative for one polarisation and positive for another, and in both larger in size than ε₂. The loss matters least at 1.04 eV, where ε is −6.7 + 15i along a, −29 + 18i along b and 18 + 11i along c. Its lower end is set by the positive ε₁, and just beyond it ε is 11 + 11i along c. Its upper end is set by the negative ε₁, and just beyond it ε is −12 + 12i along b."]}, "run_times": {"this_property": ["r²SCAN single point with independent-particle optics (5 atoms, 600 k-points, 63 bands, k·p interpolation between the k-points): 66 s on 4 vCPUs (AMD EPYC)."]}}